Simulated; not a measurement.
{"formula": "C5H16Cl2MgO9P2", "space_group": "P-1", "property": "electric field gradients and quadrupole couplings", "method": {"name": "r²SCAN+rVV10", "program": "dft", "known_error": "In our tests on 74 crystals, 83 quadrupole couplings of various elements lay typically 10% from the measured ones, and within 25% four times in five, though small ones can be far off."}, "notes": ["The gradients are for atoms at rest. Vzz is the tensor's principal value of largest size. A coupling is the size of eQVzz/h, for the isotope's tabulated quadrupole moment Q (Stone, IAEA, INDC(NDS)-0833, 2021). A site's number counts its element's sites in the structure's order.", "Our tests had no ²H. Where water or a CH₃, NH₃ or NH₄ group turns, a measured coupling is an average, and can be far smaller.", "The remaining notes are on the crystal's structure and ground state.", "The gap in r²SCAN+rVV10 is typically 20 to 30% too narrow, by our tests."], "caution": "Some of these results are doubtful; see the notes after them.", "values": {"sites": {"Mg1": {"Vzz_1e21_V_per_m2": 0.66, "asymmetry": 0.88, "isotope": "25Mg", "quadrupole_coupling_size_MHz": 3.2, "highest_NQR_line_MHz": 0.862}, "Mg2": {"Vzz_1e21_V_per_m2": -0.6, "asymmetry": 0.87, "isotope": "25Mg", "quadrupole_coupling_size_MHz": 2.87, "highest_NQR_line_MHz": 0.775}, "H1": {"Vzz_1e21_V_per_m2": 2.72, "asymmetry": 0.08, "isotope": "2H", "quadrupole_coupling_size_MHz": 0.188, "highest_NQR_line_MHz": 0.144}, "H2": {"Vzz_1e21_V_per_m2": 2.8, "asymmetry": 0.03, "isotope": "2H", "quadrupole_coupling_size_MHz": 0.194, "highest_NQR_line_MHz": 0.147}, "H3": {"Vzz_1e21_V_per_m2": 2.83, "asymmetry": 0.03, "isotope": "2H", "quadrupole_coupling_size_MHz": 0.196, "highest_NQR_line_MHz": 0.148}, "H4": {"Vzz_1e21_V_per_m2": 2.69, "asymmetry": 0.09, "isotope": "2H", "quadrupole_coupling_size_MHz": 0.186, "highest_NQR_line_MHz": 0.144}, "H5": {"Vzz_1e21_V_per_m2": 2.81, "asymmetry": 0.03, "isotope": "2H", "quadrupole_coupling_size_MHz": 0.194, "highest_NQR_line_MHz": 0.147}, "H6": {"Vzz_1e21_V_per_m2": 2.82, "asymmetry": 0.03, "isotope": "2H", "quadrupole_coupling_size_MHz": 0.195, "highest_NQR_line_MHz": 0.148}, "H7": {"Vzz_1e21_V_per_m2": 3.51, "asymmetry": 0.13, "isotope": "2H", "quadrupole_coupling_size_MHz": 0.242, "highest_NQR_line_MHz": 0.189}, "H8": {"Vzz_1e21_V_per_m2": 3.72, "asymmetry": 0.11, "isotope": "2H", "quadrupole_coupling_size_MHz": 0.257, "highest_NQR_line_MHz": 0.2}, "H9": {"Vzz_1e21_V_per_m2": 3.72, "asymmetry": 0.12, "isotope": "2H", "quadrupole_coupling_size_MHz": 0.257, "highest_NQR_line_MHz": 0.2}, "H10": {"Vzz_1e21_V_per_m2": 3.64, "asymmetry": 0.1, "isotope": "2H", "quadrupole_coupling_size_MHz": 0.252, "highest_NQR_line_MHz": 0.195}, "H11": {"Vzz_1e21_V_per_m2": 2.7, "asymmetry": 0.08, "isotope": "2H", "quadrupole_coupling_size_MHz": 0.187, "highest_NQR_line_MHz": 0.144}, "H12": {"Vzz_1e21_V_per_m2": 2.77, "asymmetry": 0.03, "isotope": "2H", "quadrupole_coupling_size_MHz": 0.191, "highest_NQR_line_MHz": 0.145}, "H13": {"Vzz_1e21_V_per_m2": 3.09, "asymmetry": 0.13, "isotope": "2H", "quadrupole_coupling_size_MHz": 0.214, "highest_NQR_line_MHz": 0.167}, "H14": {"Vzz_1e21_V_per_m2": 3.85, "asymmetry": 0.11, "isotope": "2H", "quadrupole_coupling_size_MHz": 0.266, "highest_NQR_line_MHz": 0.207}, "H15": {"Vzz_1e21_V_per_m2": 2.82, "asymmetry": 0.03, "isotope": "2H", "quadrupole_coupling_size_MHz": 0.195, "highest_NQR_line_MHz": 0.148}, "H16": {"Vzz_1e21_V_per_m2": 2.67, "asymmetry": 0.09, "isotope": "2H", "quadrupole_coupling_size_MHz": 0.184, "highest_NQR_line_MHz": 0.142}, "C1": {"Vzz_1e21_V_per_m2": 5.92, "asymmetry": 0.16}, "C2": {"Vzz_1e21_V_per_m2": 0.74, "asymmetry": 0.51}, "C3": {"Vzz_1e21_V_per_m2": -4.8, "asymmetry": 0.64}, "C4": {"Vzz_1e21_V_per_m2": 5.18, "asymmetry": 0.08}, "C5": {"Vzz_1e21_V_per_m2": 0.74, "asymmetry": 0.39}, "P1": {"Vzz_1e21_V_per_m2": -4.63, "asymmetry": 0.76}, "P2": {"Vzz_1e21_V_per_m2": -4.04, "asymmetry": 0.72}, "O1": {"Vzz_1e21_V_per_m2": 7.94, "asymmetry": 0.18, "isotope": "17O", "quadrupole_coupling_size_MHz": 4.92, "highest_NQR_line_MHz": 1.47}, "O2": {"Vzz_1e21_V_per_m2": 14.7, "asymmetry": 0.64, "isotope": "17O", "quadrupole_coupling_size_MHz": 9.12, "highest_NQR_line_MHz": 2.56}, "O3": {"Vzz_1e21_V_per_m2": 8.0, "asymmetry": 0.26, "isotope": "17O", "quadrupole_coupling_size_MHz": 4.95, "highest_NQR_line_MHz": 1.47}, "O4": {"Vzz_1e21_V_per_m2": -14.4, "asymmetry": 0.73, "isotope": "17O", "quadrupole_coupling_size_MHz": 8.93, "highest_NQR_line_MHz": 2.47}, "O5": {"Vzz_1e21_V_per_m2": 8.1, "asymmetry": 0.11, "isotope": "17O", "quadrupole_coupling_size_MHz": 5.01, "highest_NQR_line_MHz": 1.5}, "O6": {"Vzz_1e21_V_per_m2": 15.6, "asymmetry": 0.49, "isotope": "17O", "quadrupole_coupling_size_MHz": 9.65, "highest_NQR_line_MHz": 2.78}, "O7": {"Vzz_1e21_V_per_m2": -13.7, "asymmetry": 0.78, "isotope": "17O", "quadrupole_coupling_size_MHz": 8.51, "highest_NQR_line_MHz": 2.33}, "O8": {"Vzz_1e21_V_per_m2": -12.6, "asymmetry": 0.8, "isotope": "17O", "quadrupole_coupling_size_MHz": 7.78, "highest_NQR_line_MHz": 2.13}, "O9": {"Vzz_1e21_V_per_m2": 7.46, "asymmetry": 0.11, "isotope": "17O", "quadrupole_coupling_size_MHz": 4.62, "highest_NQR_line_MHz": 1.38}, "Cl1": {"Vzz_1e21_V_per_m2": 38.9, "asymmetry": 0.02, "Vzz_axis": "towards a neighbouring C", "isotope": "35Cl", "quadrupole_coupling_size_MHz": 76.8, "highest_NQR_line_MHz": 38.4}, "Cl2": {"Vzz_1e21_V_per_m2": 37.6, "asymmetry": 0.0, "Vzz_axis": "towards a neighbouring C", "isotope": "35Cl", "quadrupole_coupling_size_MHz": 74.3, "highest_NQR_line_MHz": 37.2}}}, "structure": {"cell": {"a": 7.269, "b": 8.285, "c": 11.646, "alpha": 95.21, "beta": 98.25, "gamma": 92.47}, "sites": [["Mg", "1a", 0, 0, 0], ["Mg", "1e", 0.5, 0.5, 0], ["H", "2i", 0.0104, 0.3074, 0.1547], ["H", "2i", 0.0615, 0.2503, 0.3615], ["H", "2i", 0.0812, 0.4606, 0.4077], ["H", "2i", 0.1549, 0.5931, 0.7699], ["H", "2i", 0.2527, 0.3712, 0.3318], ["H", "2i", 0.2379, 0.6767, 0.5035], ["H", "2i", 0.2923, 0.5547, 0.1697], ["H", "2i", 0.3168, 0.0171, 0.1463], ["H", "2i", 0.3271, 0.1741, 0.0881], ["H", "2i", 0.3311, 0.7814, 0.9293], ["H", "2i", 0.3627, 0.9658, 0.5396], ["H", "2i", 0.416, 0.6218, 0.6118], ["H", "2i", 0.4773, 0.8047, 0.0404], ["H", "2i", 0.4742, 0.6634, 0.1944], ["H", "2i", 0.473, 0.6931, 0.4811], ["H", "2i", 0.4641, 0.0888, 0.3486], ["C", "2i", 0.0072, 0.6008, 0.7757], ["C", "2i", 0.1044, 0.3693, 0.3385], ["C", "2i", 0.1136, 0.1814, 0.7405], ["C", "2i", 0.3969, 0.8786, 0.6032], ["C", "2i", 0.38, 0.7067, 0.5467], ["P", "2i", 0.0674, 0.3187, 0.8685], ["P", "2i", 0.2713, 0.0235, 0.7898], ["O", "2i", 0.0463, 0.7816, 0.0643], ["O", "2i", 0.0632, 0.5541, 0.1901], ["O", "2i", 0.1801, 0.9474, 0.8808], ["O", "2i", 0.2385, 0.1008, 0.1159], ["O", "2i", 0.2477, 0.3985, 0.9277], ["O", "2i", 0.2628, 0.8891, 0.684], ["O", "2i", 0.4251, 0.5546, 0.1638], ["O", "2i", 0.4479, 0.7397, 0.9639], ["O", "2i", 0.4639, 0.1029, 0.8224], ["Cl", "2i", 0.1043, 0.9126, 0.3306], ["Cl", "2i", 0.2156, 0.2935, 0.6385]], "relaxed_in": "r²SCAN+rVV10", "starting_structure": "a measured one from the Crystallography Open Database"}, "ground_state": {"method": "r²SCAN+rVV10", "program": "dft", "energy_above_hull_meV_per_atom": 137, "magnetic_order": "none"}, "notes_on_the_results": {"notes": ["By Löwdin's projections, Cl1's p orbital along the axis of Vzz holds 1.24 electrons, and the two across it 1.95 each on average; Cl2's p orbital along the axis of Vzz holds 1.25 electrons, and the two across it 1.94 each on average. These counts move charge from anions to cations, so they compare only between sites with like neighbours, and to about 0.03 electron. In our tests such counts followed large changes of a gradient, but not always those of about 10%.", "Where the asymmetry is near 1, Vzz's sign and axis say little."]}, "run_times": {"this_property": ["r²SCAN+rVV10 single point with electric field gradients (70 atoms, 60 k-points): 34 s on 16 vCPUs (AMD EPYC).", "r²SCAN+rVV10 single point (70 atoms, 60 k-points): 53 s on 16 vCPUs (AMD EPYC).", "Together these used 23 vCPU-minutes."]}}